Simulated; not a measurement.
{"formula": "V5CrRu2", "space_group": "I4/mmm", "property": "optical response and colour of a metal", "method": {"name": "r²SCAN", "program": "dft", "known_error": "In our tests on 21 metals, its reflectance near 633 nm missed the measured one by 4 percentage points in the median, but by 19 to 28 in copper, TiN and AuAl₂, and in an earlier test by 38 in VN."}, "notes": ["The spectrum is that of independent particles, without local fields or spin–orbit coupling. The free electrons' damping isn't calculated, but taken as 0.1 eV. The transitions between bands are smeared by 0.1 eV, and their lifetimes, which would smooth peaks and dips, are left out.", "A reflectance is a flat surface's at normal incidence, and the colour is that of its mirror reflection in daylight. They and ε are means over polarisations. The film is free-standing and has that mean ε, and the sunlight is AM1.5G. The sphere is far smaller than the wavelength, and a value for a range is a mean over photon energy. The dip is the lowest clear local minimum from 390 to 750 nm, and its place is only rough.", "These are the figures of the magnetic order that is given, and can change much with that order. The plasma energy and colour can be far off if the moments are false.", "The lowest plasmon is taken as the first energy at which ε₁ rises through zero with an ε₂ under 2, or under 5 if that zero is sharp. The strongest peak of energy loss can lie far higher. Over 8 eV ε₁ often grazes zero, so the plasmon can be many eV wide, and another zero could have counted. Its energy hasn't been tested against measurement.", "The remaining notes are on the crystal's structure and ground state.", "r²SCAN puts the magnetic metals Cr, Fe and Co too low in energy beside many of their compounds, so one that has been made can seem unstable, most of all where that element is among its competing phases.", "r²SCAN can give a metal moments that are too large, or that the real one lacks, and can choose the wrong order."], "structure": {"cell": {"a": 4.181, "c": 11.905}, "sites": [["V", "2a", 0, 0, 0], ["V", "8g", 0, 0.5, 0.1215], ["Cr", "2b", 0, 0, 0.5], ["Ru", "4e", 0, 0, 0.2505]], "relaxed_in": "r²SCAN", "starting_structure": "a calculated one from the Alexandria database"}, "values": {"unscreened_plasma_energy_of_free_electrons_eV": 4.56, "least_unscreened_plasma_energy_over_polarisations_eV": 4.04, "polarisation_of_plasmon_and_onset": "across c", "lowest_plasmon_eV": 10.76, "interband_onset_eV": null, "reflectance_percent": {"450 nm": 60, "550 nm": 59, "633 nm": 58, "650 nm": 58}, "permittivity_at_633_nm": {"ε1": 7.0, "ε2": 32}, "dip_in_reflectance": {"wavelength_nm": 650, "reflectance_percent": 58}, "interband_ε2": {"0.5 eV": 76, "0.75 eV": 52, "1 eV": 40, "1.25 eV": 49, "1.5 eV": 43, "2 eV": 32, "3 eV": 33, "5 eV": 11}, "colour_CIELAB": {"L*": 81, "a*": 0, "b*": -1, "C*": 1}, "sunlight_absorbed_by_an_opaque_piece_percent": 37, "daylight_through_a_10_nm_film_percent": 12, "width_of_hyperbolic_range_eV": 0.0, "absorption_of_a_small_sphere_in_water_um2_per_um3": {"400 to 700 nm": 7.5, "700 to 1350 nm": 3.2}, "mean_interband_ε2_from_800_to_2500_nm": 49}, "ground_state": {"method": "r²SCAN", "program": "dft", "energy_above_hull_meV_per_atom": 22, "magnetic_order": "ferrimagnetic"}, "notes_on_the_results": {"notes": ["The free electrons' plasma energy is 4.56 eV (4.8 across c and 4.0 along c). The plasmon is given for light polarised across c, where the crystal conducts best. That polarisation's ε₁ first rises through zero at 0.94 eV, but with an ε₂ of 43 that is too damped to count as a plasmon. The lowest zero that is sharp, or has little loss, is the plasmon at 10.76 eV.", "For light polarised across c, the ε₂ of the transitions between bands is already over 1 at 0.3 eV, the lowest energy that is looked at, so no onset is given. A clear window, in which it stays under 1 just above the plasmon, is looked for only where the plasmon lies under 5 eV.", "The absorption of a small sphere of it in water has no strong, clear peak between 0.5 and 5 eV, but rises to 33 μm² per μm³ by 5 eV. The sphere's plasmon needs ε₁ near −3.5 and a small ε₂.", "From 2.93 eV to 3.17 eV, ε₁ is negative for one polarisation and positive for another, and that is the widest of several such stretches. But to count as hyperbolic it has to be larger in size than ε₂ in both, and no such range is 0.05 eV wide. Within that stretch it comes nearest at 3.03 eV, where ε is −2.4 + 34i across c and 2.4 + 32i along c."]}, "run_times": {"this_property": ["r²SCAN single point with independent-particle optics (8 atoms, 864 k-points, 131 bands, k·p interpolation between the k-points, spin-polarised): 4.0 min on 4 vCPUs (AMD EPYC)."]}}